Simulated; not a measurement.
{"formula": "CsW2O2F9", "space_group": "P2/c", "property": "Bader charges", "method": {"name": "r²SCAN, with Bader's analysis of the density", "program": "our DFT code", "known_error": "In our tests on over 100 crystals, our DFT code's and VASP's mean charges of an element differed by 0.01 e in the median, and by about 0.3 e at most, in perchlorates, where our DFT code's match a calculation with all the electrons."}, "notes": ["Sites are numbered by element in the order of the structure's list, and are given only where an element's atoms differ by 0.05 e or more.", "A Bader charge is not an oxidation state: in a salt it's usually smaller, and in an alloy it also counts how the atoms share the space.", "Our own script averages the atoms' charges, and gives any maximum of the density on a bond between two like atoms of a non-metal or metalloid to those atoms.", "The values leave out spin–orbit coupling.", "The remaining notes are on the crystal's structure and ground state.", "In a wide-gap oxide of Ti, V, Nb, Ta, Mo or W, the gap in r²SCAN is typically 0 to 15% below the measured edge of absorption, by our tests."], "structure": {"cell": {"a": 6.085, "b": 5.627, "c": 14.602, "beta": 109.41}, "sites": [["Cs", "2e", 0, 0.2074, 0.25], ["W", "4g", 0.3536, 0.2423, 0.6021], ["O", "4g", 0.2373, 0.3425, 0.4873], ["F", "2f", 0.5, 0.8877, 0.25], ["F", "4g", 0.1224, 0.34, 0.6525], ["F", "4g", 0.2187, 0.0595, 0.0869], ["F", "4g", 0.3731, 0.1054, 0.9048], ["F", "4g", 0.4739, 0.4892, 0.3418]], "relaxed_in": "r²SCAN", "starting_structure": "a calculated one from the Open Quantum Materials Database"}, "values": {"mean_charges_e": {"Cs": 0.97, "W": 3.31, "O": -0.83, "F": -0.66}, "charges_of_unlike_sites_e": {"F1": -0.78, "F2": -0.65, "F3": -0.64, "F4": -0.64, "F5": -0.64}, "mean_basin_volumes_Å3": {"Cs": 35.9, "W": 8.8, "O": 18.5, "F": 15.9}}, "ground_state": {"method": "r²SCAN", "program": "our DFT code", "energy_above_hull_meV_per_atom": 0, "magnetic_order": "none"}, "run_times": {"this_property": ["Our DFT code, r²SCAN single point with Bader charges (28 atoms, 100 k-points): 19 s on 16 vCPUs (Intel Xeon)."]}}